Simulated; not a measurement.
{"formula": "LaRhPdGa2", "space_group": "I-4m2", "property": "electric field gradients and quadrupole couplings", "method": {"name": "r²SCAN", "program": "our DFT code", "known_error": "In our tests on 74 crystals, 83 quadrupole couplings of various elements lay typically 10% from the measured ones, and within 25% four times in five, though small ones can be far off."}, "notes": ["The gradients are for atoms at rest. Vzz is the tensor's principal value of largest size. A coupling is the size of eQVzz/h, for the isotope's tabulated quadrupole moment Q (Stone, IAEA, INDC(NDS)-0833, 2021).", "The gradient at Pd is what is left of large parts that cancel. In our repeats of gradients over 0.3 × 10²¹ V/m² that passed our other checks, our DFT code's and VASP's sizes differed by over a quarter at 3 of 36 sites of Pd and 12 of 55 of Pt."], "caution": "Some of these results are doubtful; see the notes after them.", "structure": {"cell": {"a": 4.244, "c": 10.609}, "sites": [["La", "2a", 0, 0, 0], ["Rh", "2c", 0, 0.5, 0.25], ["Pd", "2d", 0, 0.5, 0.75], ["Ga", "4e", 0, 0, 0.3734]], "relaxed_in": "r²SCAN", "starting_structure": "a calculated one from the Alexandria database"}, "values": {"sites": {"La": {"Vzz_1e21_V_per_m2": -9.9, "asymmetry": 0.0, "isotope": "139La", "quadrupole_coupling_size_MHz": 49.3, "highest_NQR_line_MHz": 10.6}, "Rh": {"Vzz_1e21_V_per_m2": -1.83, "asymmetry": 0.0}, "Pd": {"Vzz_1e21_V_per_m2": 0.95, "asymmetry": 0.0, "isotope": "105Pd", "quadrupole_coupling_size_MHz": 15.1, "highest_NQR_line_MHz": 4.53}, "Ga": {"Vzz_1e21_V_per_m2": -1.78, "asymmetry": 0.02, "Vzz_axis": "at right angles to c", "isotope": "69Ga", "quadrupole_coupling_size_MHz": 7.36, "highest_NQR_line_MHz": 3.68}}}, "ground_state": {"method": "r²SCAN", "program": "our DFT code", "energy_above_hull_meV_per_atom": 41, "magnetic_order": "none"}, "notes_on_the_results": {"notes": ["Among the atoms of Ga, Vzz lies along 2 different directions.", "By Löwdin's projections, Ga's p orbital along the axis of Vzz holds 0.76 electrons, and the two across it 0.77 each on average. These counts move charge from anions to cations, so they compare only between sites with like neighbours, and to about 0.03 electron. In our tests an imbalance of under 0.2 electron followed the gradient poorly.", "At La, Rh and Pd, a coarser mesh of k-points may change the gradient by up to a quarter, or by 0.04 × 10²¹ V/m² where it is small.", "The remaining notes are on the crystal's structure and ground state.", "The crystal lies 41 meV per atom above another structure of this formula, one from OQMD in space group P4/nmm."]}, "run_times": {"this_property": ["Our DFT code, r²SCAN single point with electric field gradients, 2 runs (5 atoms): 37 s (1,944 k-points) and 66 s (4,000 k-points) on 4 vCPUs (Intel Xeon).", "Our DFT code, r²SCAN single point (5 atoms, 864 k-points): 31 s on 4 vCPUs (Intel Xeon).", "Together these used 8.9 vCPU-minutes."]}}